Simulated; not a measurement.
{"formula": "La4RuSn8", "space_group": "Pmm2", "property": "orbital make-up of the electronic states", "method": {"name": "r²SCAN, with Löwdin's projections of the states", "program": "our DFT code", "known_error": "In our tests on 61 crystals, our DFT code and VASP agreed within 0.05 eV on a centre and 1 point on a share nine times in ten, but another choice of orbitals often changes a share by 10 to 60% of itself, and typically moves a centre by 0.1 eV, or by 0.3 for an early metal's d and 0.7 for a metal's p."}, "notes": ["Our DFT code projects the states on free atoms' orbitals, made orthogonal by Löwdin's method, and our own script averages over energy, so counts and shares are approximate.", "A shell's centre is the mean energy of the middle 80% of its filled states, over all its element's atoms, and its marks are the means around their 10% and 90% points. Its count includes its share of the bonds, so a formally empty shell has one too.", "Energies are from the Fermi level, and states are counted down to −12 eV, or −17 for La 5d, Sn 5s and Sn 5p. A shell may have gaps between its marks, so its centre is a mean and needn't be a level. Weight in a distant band can pull a mark far out, and the centre too.", "Densities of states are of both spins, and are converged to about 5%, except beside narrow peaks and in dips. Those at the Fermi level are averaged over about 0.1 eV, so beside a steep edge they take in its tail.", "The rest of the states lies in shells that aren't named, such as most elements' outer s, or in no orbital, as between the atoms. Most metals' empty p shells aren't projected on, so their neighbours' counts and shares take in part of that weight.", "The d shell of La is wide enough to take in part of the neighbours' states, so its weight in the filled states and at the Fermi level can be too high.", "The f shell of La is empty in the free atom, so its count is mixed in from other states, and its weight in the filled states and at the Fermi level depends much on the projection.", "These states are calculated without spin–orbit coupling, which would split Sn 5p."], "caution": "The crystal's structure or ground state is in some doubt; see the notes after the results.", "values": {"filled_shells": {"La 5d": {"electrons_per_atom": 2.2, "centre_eV": -1.91, "lower_mark_eV": -6.8, "upper_mark_eV": -0.3}, "La 4f": {"electrons_per_atom": 0.1, "centre_eV": -1.25, "lower_mark_eV": -4.6, "upper_mark_eV": -0.2}, "Ru 4d": {"electrons_per_atom": 7.6, "centre_eV": -1.98, "lower_mark_eV": -3.9, "upper_mark_eV": -0.4}, "Sn 5s": {"electrons_per_atom": 1.4, "centre_eV": -7.03, "lower_mark_eV": -8.8, "upper_mark_eV": -3.7}, "Sn 5p": {"electrons_per_atom": 2.6, "centre_eV": -2.1, "lower_mark_eV": -5.8, "upper_mark_eV": -0.5}}, "states_at_the_fermi_level_per_eV_per_atom": 0.64, "mean_states_per_eV_per_atom_in_ranges_from_the_fermi_level": {"−1.5 to 0 eV": 0.85, "−0.3 to 0 eV": 0.7, "0 to 0.3 eV": 0.55, "0 to 1.5 eV": 0.46}, "shares_at_the_fermi_level_percent": {"Sn 5p": 41, "La 5d": 31, "Ru 4d": 18, "La 4f": 4, "Sn 5s": 4, "the rest": 3}, "states_at_the_fermi_level_per_eV_per_atom_of_its_element": {"La 5d": 0.64, "La 4f": 0.089, "Ru 4d": 1.47, "Sn 5s": 0.038, "Sn 5p": 0.43}}, "structure": {"cell": {"a": 4.53, "b": 4.649, "c": 17.593}, "sites": [["La", "1a", 0, 0, 0], ["La", "1b", 0, 0.5, 0.4924], ["La", "1c", 0.5, 0, 0.2011], ["La", "1d", 0.5, 0.5, 0.7048], ["Ru", "1a", 0, 0, 0.7911], ["Sn", "1a", 0, 0, 0.3506], ["Sn", "1a", 0, 0, 0.6438], ["Sn", "1b", 0, 0.5, 0.1545], ["Sn", "1b", 0, 0.5, 0.8616], ["Sn", "1c", 0.5, 0, 0.5368], ["Sn", "1c", 0.5, 0, 0.8625], ["Sn", "1d", 0.5, 0.5, 0.0413], ["Sn", "1d", 0.5, 0.5, 0.3428]], "relaxed_in": "r²SCAN", "starting_structure": "a calculated one from the Alexandria database"}, "ground_state": {"method": "r²SCAN", "program": "our DFT code", "energy_above_hull_meV_per_atom": 54, "magnetic_order": "antiferromagnetic", "kind_of_order_is_decided_in_this_method": false}, "notes_on_the_results": {"notes": ["Within 1.5 eV of the Fermi level the density of states, per eV and atom and averaged over about 0.1 eV, is highest (1.11) at −1.30 eV. It stays above half of that from −2.78 to +0.08 eV, which reaches beyond those 1.5 eV. Within 1.5 eV of the Fermi level it is lowest (0.28) at +0.85 eV.", "The remaining notes are on the crystal's structure and ground state.", "The magnetic order is undecided, since the lowest states are too close to rank with confidence. Only some starts reach its moments, and DFT often gives such a metal moments that the real one lacks, so this one's may not be real."]}, "run_times": {"this_property": ["Our DFT code, r²SCAN single point with density of states (26 atoms, 192 k-points, 630-point k-mesh for the density of states, spin-polarised): 13 min on 16 vCPUs (AMD EPYC)."]}}